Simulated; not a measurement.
{"formula": "CePt", "space_group": "Cmcm", "property": "relaxed structure and ground state", "method": {"name": "rev-vdW-DF2", "program": "VASP 6.6.1", "in_general": "The crystal is relaxed with density functional theory in VASP, a plane-wave PAW code, using rev-vdW-DF2, a nonlocal van der Waals functional, with spin. DFT starts from a learned potential's guess (PET-MAD or PET-OMat) where that lies near the starting structure, and from the starting structure too where the guess goes far. A few collinear magnetic orders are tried wherever a moment survives, and the relaxation keeps the starting symmetry unless such an order lowers it. All this is at 0 K, for perfectly ordered crystals, without zero-point energy, spin–orbit coupling or a Hubbard U. VASP gives the energies, forces and stresses, and our own optimiser moves the atoms and the cell, with the stress corrected for the finite cutoff.", "caveats": ["A partly filled f shell can have several states, which VASP didn't search, so this one may not be the lowest. We haven't tested this functional against measurements on such crystals."]}, "notes": ["Ce's 4f electrons are in the valence. Functionals often place such levels poorly, and we haven't tested rev-vdW-DF2 on them.", "A partly filled f shell can have several states, which VASP didn't search, so this one may not be the lowest. We haven't tested this functional against measurements on such crystals."], "caution": "Some of these results are doubtful; see the notes after them.", "values": {"volume_Å3_per_atom": 23.22, "density_g_per_cm3": 11.98, "formation_energy_eV_per_atom": -1.057, "band_gap_eV": 0.0, "magnetic_order": "ferromagnetic", "net_spin_moment_μB_per_formula_unit": 0.62, "largest_atomic_spin_moment_μB": 0.55}, "structure": {"cell": {"a": 3.831, "b": 11.039, "c": 4.393}, "sites": [["Ce", "4c", 0, 0.1364, 0.25], ["Pt", "4c", 0, 0.4049, 0.25]], "relaxed_in": "rev-vdW-DF2", "starting_structure": "a measured one from the Crystallography Open Database", "before_relaxation": {"space_group": "Cmcm", "cell": {"a": 3.884, "b": 10.845, "c": 4.516}, "sites": [["Ce", "4c", 0, 0.1362, 0.25], ["Pt", "4c", 0, 0.414, 0.25]]}}, "measured": ["Measured at an unlisted temperature: a = 3.884 Å, b = 10.845 Å and c = 4.516 Å (Blanco et al., Journal of Magnetism and Magnetic Materials 108, 51, 1992; COD 1539783). The relaxed volume is 2.3% smaller. In the measured cell, the relaxed fractional coordinates put every atom within 0.10 Å of its measured place."], "notes_on_the_results": {"notes": ["Relaxed CePt: space group Cmcm, 4 atoms in the primitive cell, 23.22 Å³ per atom, 11.98 g/cm³", "Neighbours: Ce has 7 Pt (4 at 2.95, 1 at 2.96 and 2 at 3.19 Å) and 8 Ce (2 at 3.73, 2 at 3.83 and 4 at 3.85 Å). Pt has 7 Ce (4 at 2.95, 1 at 2.96 and 2 at 3.19 Å) and 2 Pt at 3.04 Å.", "Formation energy: −1.057 eV per atom, from fcc Ce (space group Fm-3m) and fcc Pt (space group Fm-3m).", "Magnetism: undecided, since the lowest states are too close to rank with confidence. One has opposed spins and no net moment, and the results here are for another, which is ferromagnetic, with a net moment of 0.62 μB per formula unit (μ₀M = 0.156 T). The moments within atomic spheres, whose radii are about 0.4 of each atom's shortest bond and so grow with it, are Ce 0.55 μB.", "This is the lowest state found from 11 collinear starts. On the structure relaxed from parallel spins, rougher runs with fewer k-points give the states these energies in meV per Ce, by the share of Ce–Ce pairs that are opposed: parallel, 0; all at 3.73 Å and half at 5.83 Å, +4.8; half at 3.73 Å and all at 5.83 Å, +5.7; half at 3.73 Å and half at 5.83 Å, +7.4. With the full k-points, and relaxed only where that promised a gain, the best other state lies 3.0 meV per Ce higher. The list leaves out further states, from +7.5 up.", "Band gap (rev-vdW-DF2): none, so it is a metal. The density of states at the Fermi level, averaged over about 0.1 eV, is 2.82 per eV per atom. Its spin polarisation is 61%, in favour of the majority spin."]}, "run_times": {"this_calculation": ["VASP, rev-vdW-DF2 single point, 22 runs: from 19 s (4 atoms, 240 k-points, light settings) to 13 min (8 atoms, 640 k-points, spin-polarised) on 16 vCPUs, summing to 64 min.", "VASP, rev-vdW-DF2 single point (16 atoms, 72 k-points, spin-polarised, light settings): 11 min on 32 vCPUs (Intel Xeon).", "The learned potential PET-OMat, finite-difference Hessian to precondition DFT's relaxation, 6 runs (4 atoms): 11 to 13 s each on 4 vCPUs (AMD EPYC), summing to 70 s.", "VASP, rev-vdW-DF2 relaxation, 6 runs (4 atoms): from 2.4 min (200 k-points, 4 steps) to 19 min (1,200 k-points, spin-polarised, 4 steps) on 16 vCPUs, summing to 49 min.", "VASP, rev-vdW-DF2 single point with band energies (4 atoms, 1,280 k-points, bands at 204 k-points, spin-polarised): 11 min on 16 vCPUs (Intel Xeon).", "Together these used 39 vCPU-hours."]}}